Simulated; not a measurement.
{"formula": "GdPt2Si", "space_group": "Pnma", "property": "Bader charges", "method": {"name": "r²SCAN, with Bader's analysis of the density", "program": "our DFT code", "known_error": "In our tests on over 100 crystals, our DFT code's and VASP's mean charges of an element differed by 0.01 e in the median, and by about 0.3 e at most, in perchlorates, where our DFT code's match a calculation with all the electrons."}, "notes": ["A Bader charge is not an oxidation state: in a salt it's usually smaller, and in an alloy it also counts how the atoms share the space.", "Our own script averages the atoms' charges, and gives any maximum of the density on a bond between two like atoms of a non-metal or metalloid to those atoms.", "Electrons between the atoms, as in an electride, count as an atom's unless the density has a maximum there.", "The values leave out spin–orbit coupling.", "The remaining notes are on the crystal's structure and ground state.", "r²SCAN can choose the wrong magnetic order in a metal."], "caution": "The crystal's structure or ground state is in some doubt; see the notes after the results.", "values": {"mean_charges_e": {"Gd": 1.69, "Pt": -1.16, "Si": 0.63}, "mean_basin_volumes_Å3": {"Gd": 15.8, "Pt": 21.6, "Si": 11.9}}, "structure": {"cell": {"a": 7.387, "b": 6.91, "c": 5.561}, "sites": [["Gd", "4c", 0.0271, 0.25, 0.1383], ["Pt", "8d", 0.1786, 0.0512, 0.5911], ["Si", "4c", 0.377, 0.25, 0.861]], "relaxed_in": "r²SCAN", "starting_structure": "a calculated one from the Materials Project"}, "ground_state": {"method": "r²SCAN", "program": "our DFT code", "energy_above_hull_meV_per_atom": 3, "magnetic_order": "ferromagnetic", "kind_of_order_is_decided_in_this_method": false}, "notes_on_the_results": {"notes": ["The remaining notes are on the crystal's structure and ground state.", "The magnetic order is undecided, since the lowest states are too close to rank with confidence."]}, "run_times": {"this_property": ["Our DFT code, r²SCAN single point with Bader charges (16 atoms, 360 k-points, spin-polarised): 1.7 min on 16 vCPUs (AMD EPYC)."]}}